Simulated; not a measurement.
{"formula": "Ta2O5", "space_group": "C2/c", "property": "a dopant's or impurity's charge states, levels and formation energy", "of": {"defect": "interstitial P"}, "series": ["Guests between the atoms in Ta2O5 (C2/c)", "P between the atoms in different crystals"], "results": {"r²SCAN": {"method": {"name": "r²SCAN supercell at one k-point, searched from several starting structures in PBEsol, with more supplied afterwards, corrected for its size, and set against HSE06's band edges, with the energies of the states that are stable or nearly so from a larger supercell of 168 atoms", "program": "VASP 6.6.1 for the supercells and the alignment of the band edges, and our DFT code for the host's permittivities, gap in HSE06 and competing phases, with our own scripts for the search, the relaxations and the size correction", "known_error": "As it's run here, against 10 measured levels of interstitials (all in Si or Ge), this method was 0.08 eV off on average, or 7% of the gap (18% at worst), where guessing mid-gap is 27% off. Any that it didn't find in the gap (2) count as at its edge. That passed our mark. The tests of the method as it's run here weren't blind: the calculation, and our rules for which values count, were refined after results on those cases had been seen, though nothing was fitted to them. Formation energies were checked only for 8 interstitial 3d metals in Si, and were 0.43 eV (16%) from measured ones on average, and mostly too low.", "formation_energies": "They are VASP's, all lowered by 0.06 eV, which is our DFT code's difference from it on single points at a charge of +5, each with its own elements. That is because VASP's PAW files here are lighter."}, "values": {"host_band_gap_in_HSE06_eV": 4.74, "stable_charges": [5, 3, -1, -3], "further_charges_may_be_stable": true, "transition_levels": [{"charges": "+5/+3", "above_valence_band_eV": 2.97, "below_conduction_band_eV": 1.77}, {"charges": "+3/-1", "above_valence_band_eV": 4.03, "below_conduction_band_eV": 0.71}, {"charges": "-1/-3", "above_valence_band_eV": 4.54, "below_conduction_band_eV": 0.2}], "formation_energy_with_fermi_level_at_valence_band_top_eV": {"+5": -13.77, "+4": -9.86, "+3": -7.83, "+1": 1.0, "0": 4.9, "-1": 8.27, "-2": 13.22, "-3": 17.35}, "formation_energy_with_fermi_level_in_mid_gap_eV": -1.92, "growth_for_these_energies": {"favours_the_defect": "most", "chemical_potentials_from_elements_at_0_K_eV": {"P": -0.21}, "in_equilibrium_with": ["solid TaP from the Materials Project", "solid Ta₉O₂₁(PO₄) from the Materials Project"]}}, "bader_charges": {"method": "Bader's partition of r²SCAN's density in our DFT code, on VASP's structures and spins, in units of e. They are usually much smaller than formal charges.", "by_the_cell's_charge": {"+5": {"guest": 3.86, "nearest_neighbours": [{"element": "O", "count": 4, "mean_charge": -1.49, "in_the_perfect_crystal": -1.16}]}, "+3": {"guest": 2.62, "nearest_neighbours": [{"element": "O", "count": 3, "mean_charge": -1.47, "in_the_perfect_crystal": -1.25}]}, "−1": {"guest": 0.19, "nearest_neighbours": [{"element": "O", "count": 2, "mean_charge": -1.24, "in_the_perfect_crystal": -1.17}]}, "−3": {"guest": -0.88, "nearest_neighbours": [{"element": "Ta", "count": 4, "mean_charge": 2.81, "in_the_perfect_crystal": 3.05}, {"element": "O", "count": 6, "mean_charge": -1.19, "in_the_perfect_crystal": -1.19}]}}}, "second_code": {"method": "Our DFT code repeated the stable states in r²SCAN as single points on VASP's structures and spins, with its own PAW files and its own energies of the elements. It then searched each for a lower electronic state, with the spin free and the atoms held. The structures, the band edges, any change in a larger supercell and any hydrogen-like estimate are taken from the first calculation, so those aren't checked.", "levels_above_valence_band": {"(+5/+3)": {"VASP_eV": 2.97, "dft_eV": 2.98, "difference_as_percent_of_the_gap": 0.3}, "(−1/−3)": {"VASP_eV": 4.54, "dft_eV": 4.56, "difference_as_percent_of_the_gap": 0.4}}, "formation_energy_from_the_elements_in_mid_gap": {"VASP_eV": -2.07, "dft_eV": -2.13, "difference_as_percent": -2.9}, "search_by_charge": {"+5": "It found no state more than 0.05 eV lower.", "+3": "It found no state more than 0.05 eV lower.", "−1": "It found no state more than 0.05 eV lower.", "−3": "It found no state more than 0.05 eV lower."}}}, "HSE06": {"method": {"name": "HSE06 supercell at one k-point, with the atoms relaxed from where r²SCAN left them after a search in PBEsol, and from the structures that were supplied afterwards, and corrected for its size, with r²SCAN's changes of energy in a larger supercell of 168 atoms", "program": "Our DFT code, after the semilocal runs in VASP 6.6.1, with our own scripts for the search, the relaxations and the size correction", "known_error": "As it's run here, against 9 measured levels of interstitials (all in Si or Ge), this method was 0.13 eV off on average, or 12% of the gap (28% at worst), where guessing mid-gap is 26% off. Any that it didn't find in the gap (2) count as at its edge. That missed our pass mark, since it lacked over a fifth of the levels. It gave no value for 1 more. The tests of the method as it's run here weren't blind: the calculation, and our rules for which values count, were refined after results on those cases had been seen, though nothing was fitted to them."}, "values": {"host_band_gap_eV": 4.75, "stable_charges": null, "transition_levels": [{"charges": "+5/+3", "above_valence_band_eV": null, "below_conduction_band_eV": null}, {"charges": "+3/-1", "above_valence_band_eV": null, "below_conduction_band_eV": null}, {"charges": "-1/-3", "above_valence_band_eV": null, "below_conduction_band_eV": null}]}}, "DD-RSH-CAM": {"method": {"name": "DD-RSH-CAM supercell at one k-point, with the atoms relaxed from where r²SCAN left them after a search in PBEsol, and from the structures that were supplied afterwards, and corrected for its size, with r²SCAN's changes of energy in a larger supercell of 168 atoms", "program": "Our DFT code, after the semilocal runs in VASP 6.6.1, with our own scripts for the search, the relaxations and the size correction", "known_error": "As it's run here, against 9 measured levels of interstitials (all in Si or Ge), this method was 0.23 eV off on average, or 20% of the gap (54% at worst), and mostly too high, where guessing mid-gap is 26% off. Any that it didn't find in the gap (2) count as at its edge. That missed our pass mark, since it lacked over a fifth of the levels. It gave no value for 1 more. The tests of the method as it's run here weren't blind: the calculation, and our rules for which values count, were refined after results on those cases had been seen, though nothing was fitted to them."}, "values": {"host_band_gap_eV": 5.64, "stable_charges": null, "transition_levels": [{"charges": "+5/+3", "above_valence_band_eV": null, "below_conduction_band_eV": null}, {"charges": "+3/-1", "above_valence_band_eV": null, "below_conduction_band_eV": null}, {"charges": "-1/-3", "above_valence_band_eV": null, "below_conduction_band_eV": null}]}}}, "agreement": "This defect has settled charges or levels only in r²SCAN, so no other functional confirms them.", "formation_energy_from_the_elements_in_mid_gap": {"about": "The guest comes from its element at 0 K, and any atom that it replaces returns to its own, so no compound limits their chemical potentials. The Fermi level is in the middle of HSE06's gap, and each method has its own lowest charge there. The elements have r²SCAN's structures and magnetic orders in each method, but for weak moments and moves worth under 0.05 eV, and any change that r²SCAN found in a larger supercell is added in each, unless the notes on HSE06 say otherwise. Unless it's noted otherwise, the r²SCAN and rev-vdW-DF2 values are VASP's, shifted by our DFT code's difference from it on single points in r²SCAN. The HSE06 value comes from the same code and supercells as its levels, with no dispersion forces. The rev-vdW-DF2 value comes from single points in VASP on r²SCAN's structures and spins, at each charge within 0.5 eV of the lowest in r²SCAN. HSE06's and rev-vdW-DF2's formation energies haven't been checked against measurements.", "r²SCAN": {"program": "VASP, shifted towards our DFT code", "charge": 5, "energy_eV": -2.13}, "HSE06": {"program": "our DFT code", "charge": 5, "energy_eV": -2.48, "by_charge_with_fermi_level_at_valence_band_top_eV": {"+5": -14.36}}, "rev-vdW-DF2": {"program": "VASP, shifted towards our DFT code", "charge": 5, "energy_eV": -1.69}, "agreement": {"on_the_sign": "they agree", "spread_eV": 0.79, "spread_as_percent_of_the_mean_size": 38}}, "explaining_quantities": {"about": "These are for the first supercell, and the charges that came out stable, except those whose energy is only an estimate. Each functional relaxes from the last one's structure, and stops once it's predicted to gain under 8 meV more (16 in r²SCAN, after its first step), so distances may be a few hundredths of an Å off its own minimum, or still the last one's. One k-point can split bonds that should be equal, by as much as 6% for a soft centre in a narrow gap, and so a splitting of that size doesn't show a real distortion. A guest's move off its site may be false too. Orbitals are Kohn–Sham ones at the supercell's one k-point, which misses the band edges, and count from that functional's own valence-band top with no correction for the cell's charge, so they aren't transition levels. The nearest atoms needn't all be bonded.", "host_band_edges_on_r²SCAN's_structure_with_the_mean_potentials_aligned": {"r²SCAN": {"valence_band_top_eV": 0.0, "conduction_band_bottom_eV": 3.63}, "HSE06": {"valence_band_top_eV": -0.72, "conduction_band_bottom_eV": 4.02}}, "host_static_permittivity_in_r²SCAN_principal_values": [20.1, 29.1, 47.3], "r²SCAN": {"moments_and_shares": "within VASP's atomic spheres", "by_charge": {"+5": {"nearest_atoms_Å": {"O": [1.54, 1.54, 1.58, 1.6]}, "largest_move_of_a_host_atom_Å": 0.62, "the_cell's_moment_μB": 0, "highest_filled_orbital": {"eV": -0.12, "percent_on_the_guest": 0}, "lowest_empty_orbital": {"eV": 3.67, "percent_on_the_guest": 0}}, "+3": {"nearest_atoms_Å": {"O": [1.53, 1.6, 1.64], "Ta": [2.56]}, "largest_move_of_a_host_atom_Å": 1.96, "the_cell's_moment_μB": 0, "highest_filled_orbital": {"eV": 1.04, "percent_on_the_guest": 19}, "lowest_empty_orbital": {"eV": 3.76, "percent_on_the_guest": 0}}, "-1": {"nearest_atoms_Å": {"O": [1.86, 1.97], "Ta": [2.46, 2.46]}, "largest_move_of_a_host_atom_Å": 0.5, "the_cell's_moment_μB": 0, "highest_filled_orbital": {"eV": 2.19, "percent_on_the_guest": 30}, "lowest_empty_orbital": {"eV": 3.73, "percent_on_the_guest": 0}}, "-3": {"nearest_atoms_Å": {"O": [2.39, 2.43, 2.71, 2.75, 2.79, 2.82, 2.92], "Ta": [2.44, 2.47, 2.55, 2.7]}, "largest_move_of_a_host_atom_Å": 1.14, "the_cell's_moment_μB": 0, "highest_filled_orbital": {"eV": 2.26, "percent_on_the_guest": 37}, "lowest_empty_orbital": {"eV": 3.7, "percent_on_the_guest": 0}}}}, "HSE06": {"moments_and_shares": "Hirshfeld's and Voronoi's, in our DFT code", "by_charge": {"+5": {"is_settled": false, "nearest_atoms_Å": {"O": [1.54, 1.54, 1.57, 1.58]}, "largest_move_of_a_host_atom_Å": 0.64, "the_cell's_moment_μB": 0, "highest_filled_orbital": {"eV": -0.14, "percent_on_the_guest": 0}, "lowest_empty_orbital": {"eV": 4.81, "percent_on_the_guest": 0}}, "+3": {"is_settled": false, "nearest_atoms_Å": {"O": [1.53, 1.59, 1.64], "Ta": [2.56]}, "largest_move_of_a_host_atom_Å": 1.96, "the_cell's_moment_μB": 0, "highest_filled_orbital": {"eV": 1.29, "percent_on_the_guest": 28}, "lowest_empty_orbital": {"eV": 4.9, "percent_on_the_guest": 0}}, "-1": {"is_settled": false, "nearest_atoms_Å": {"O": [1.86, 1.98], "Ta": [2.47, 2.47]}, "largest_move_of_a_host_atom_Å": 0.47, "the_cell's_moment_μB": 0, "highest_filled_orbital": {"eV": 2.59, "percent_on_the_guest": 41}, "lowest_empty_orbital": {"eV": 4.86, "percent_on_the_guest": 1}}, "-3": {"is_settled": false, "nearest_atoms_Å": {"O": [2.41, 2.47, 2.71, 2.74, 2.82, 2.84, 2.9], "Ta": [2.44, 2.47, 2.53, 2.74]}, "largest_move_of_a_host_atom_Å": 1.14, "the_cell's_moment_μB": 0, "highest_filled_orbital": {"eV": 2.64, "percent_on_the_guest": 49}, "lowest_empty_orbital": {"eV": 4.82, "percent_on_the_guest": 2}}}}, "DD-RSH-CAM": {"moments_and_shares": "Hirshfeld's and Voronoi's, in our DFT code", "by_charge": {"+5": {"is_settled": false, "nearest_atoms_Å": {"O": [1.53, 1.53, 1.56, 1.57]}, "largest_move_of_a_host_atom_Å": 0.66, "the_cell's_moment_μB": 0, "highest_filled_orbital": {"eV": -0.15, "percent_on_the_guest": 0}, "lowest_empty_orbital": {"eV": 5.71, "percent_on_the_guest": 0}}, "+3": {"is_settled": false, "nearest_atoms_Å": {"O": [1.52, 1.58, 1.63], "Ta": [2.58]}, "largest_move_of_a_host_atom_Å": 1.97, "the_cell's_moment_μB": 0, "highest_filled_orbital": {"eV": 1.55, "percent_on_the_guest": 30}, "lowest_empty_orbital": {"eV": 5.8, "percent_on_the_guest": 0}}, "-1": {"is_settled": false, "nearest_atoms_Å": {"O": [1.85, 1.97], "Ta": [2.47, 2.47]}, "largest_move_of_a_host_atom_Å": 0.44, "the_cell's_moment_μB": 0, "highest_filled_orbital": {"eV": 2.89, "percent_on_the_guest": 42}, "lowest_empty_orbital": {"eV": 5.75, "percent_on_the_guest": 1}}, "-3": {"is_settled": false, "nearest_atoms_Å": {"O": [2.4, 2.48, 2.72, 2.74, 2.82, 2.86, 2.9], "Ta": [2.46, 2.48, 2.54, 2.76]}, "largest_move_of_a_host_atom_Å": 1.11, "the_cell's_moment_μB": 0, "highest_filled_orbital": {"eV": 2.97, "percent_on_the_guest": 50}, "lowest_empty_orbital": {"eV": 5.71, "percent_on_the_guest": 2}}}}}, "structure": {"host": {"relaxed_in": "r²SCAN", "relaxed_by": "our DFT code", "cell": {"a": 12.823, "b": 4.867, "c": 5.535, "beta": 103.8}, "sites": [["Ta", "8f", 0.1403, 0.2463, 0.2657], ["O", "4e", 0, 0.1033, 0.25], ["O", "8f", 0.1103, 0.4453, 0.9752], ["O", "8f", 0.2049, 0.0705, 0.6276]], "starting_structure": "a calculated one from the Open Quantum Materials Database"}, "defect_in_r²SCAN": {"supercell_vectors_Å": [[6.411, -7.301, 0.028], [-7.755, -2.434, 5.341], [-5.068, -7.301, -5.397]], "the_16_nearest_atoms_from_the_guest_by_charge_Å": {"+5": [["O", 1.31, 0.47, 0.67], ["O", -0.44, 0.54, -1.38], ["O", 0.19, -1.56, -0.19], ["O", -1.1, 0.81, 0.83], ["O", -0.27, -0.95, 2.39], ["O", -2.47, -1.2, 0.34], ["O", 0.34, 2.84, -0.28], ["Ta", -1.48, 2.43, -0.54], ["O", 2.17, 1.23, -1.78], ["Ta", 1.51, -0.36, 2.74], ["Ta", -2.16, -0.4, 2.32], ["Ta", 2.23, 2.29, -0.27], ["Ta", -1.61, -2.8, -0.47], ["O", 1.01, -1.03, -3.0], ["Ta", -0.76, -0.4, -3.29], ["O", 3.11, -1.13, -0.94]], "+3": [["O", -0.36, -0.81, -1.25], ["O", 0.55, 1.42, -0.48], ["O", 1.24, -0.76, 0.75], ["Ta", -1.86, 0.06, 1.75], ["O", -1.3, -1.72, 1.49], ["O", -0.3, 0.94, 2.54], ["O", -2.6, 0.92, 0.23], ["O", 2.07, -1.51, -1.79], ["O", 2.22, 1.53, 1.73], ["Ta", 1.61, 0.07, 2.9], ["O", 0.49, -3.27, -0.43], ["O", 3.07, 1.02, -0.97], ["Ta", 0.19, -2.44, -2.34], ["Ta", 2.38, -2.44, 0.13], ["O", -1.63, 1.73, -2.46], ["Ta", 0.12, 2.5, -2.39]], "-1": [["O", -0.86, -1.42, -0.83], ["O", 0.48, 1.81, 0.63], ["Ta", -0.68, -0.19, -2.35], ["Ta", -1.44, 1.98, 0.28], ["O", 1.57, -1.38, 1.74], ["O", 1.16, 0.44, -2.54], ["O", -1.86, 1.29, -1.71], ["O", -2.58, 0.55, 1.16], ["O", 2.14, -1.82, -1.04], ["O", -1.46, -1.86, 1.93], ["O", -0.27, 0.34, 3.1], ["Ta", 2.31, 2.15, 0.55], ["Ta", -1.44, -2.86, 0.39], ["O", 3.21, 0.52, -0.23], ["O", 0.37, -3.48, 0.46], ["Ta", 2.17, -2.82, 0.51]], "-3": [["O", -0.32, 1.69, 1.66], ["O", -1.46, -1.85, -0.59], ["Ta", 1.47, 1.72, 0.89], ["Ta", -1.26, -0.57, -2.05], ["Ta", -1.88, 1.64, 0.57], ["Ta", 1.97, -0.54, -1.78], ["O", 2.7, 0.23, 0.05], ["O", 0.43, 0.22, -2.7], ["O", 1.57, -2.21, -0.69], ["O", 0.88, -1.72, 2.06], ["O", -2.42, 0.91, -1.36], ["O", 1.52, 2.73, -0.7], ["O", -3.01, 0.16, 1.39], ["O", 1.92, 0.82, 2.78], ["O", -1.33, 3.21, -0.48], ["O", -0.91, -0.04, 3.5]]}}}, "notes": {"on all the methods": ["Charges from +5 to −3 were calculated, in a supercell of 70 atoms whose images lie 9.7 Å apart. There, at one mean-value k-point, away from Γ, VASP relaxed 140 defect structures with PBEsol, and then, with r²SCAN, the best at each charge that the defect held. A relaxation stops, often at its first step in the second functional, once it is predicted to gain under 4 meV more in the first or 8 meV in the second (16 after its first step), and that gain is counted. One that runs out of steps may have up to 50 meV left. The size correction (after Kumagai and Oba) uses a static permittivity of 20 to 47 by axis. Of the structures in PBEsol, 60 began from random places, at charges of +5, +3, −1, −2 and −3, and 16 of these came to no usable end. Where PBEsol left other forms near the best there, the lowest few were relaxed in r²SCAN too. Last, eleven in PBEsol began from the best structure of a nearby charge. That stage, with its finds carried to nearby charges, lowered the first supercell's own state by 0.07 eV at +5. Since the first supercell's size can decide between close structures, three more of them, at a charge of +5, were relaxed in r²SCAN in a larger one too. For the charge +5 such a structure lies 0.28 eV (6% of HSE06's gap) below the earlier choice there, and 0.12 eV below it in the first supercell. It takes that one's place in both cells. Unless it was supplied later, a structure that was replaced didn't go on to the hybrids, in which it could be the lower. After all that, two more structures were supplied, since other runs of ours suggested a lower state or a further stable charge. At +4 and +3 there were two that we had reached by relaxations, at this charge or others, from a starting structure with the guest in a host atom's place and that atom beside it. Each was relaxed in r²SCAN in the first supercell and, if it was sound there, in the larger one, which decides. That lowered r²SCAN's own state by 0.12 eV at +4 and 0.34 eV at +3. Each form that we had reached so was also tried in PBEsol at any nearby charge where it seemed promising, and only the best were supplied.", "But for what was supplied, only its likeliest places and some random ones were calculated, so a lower one may have been missed.", "A guest that takes a host atom's site, and leaves that atom between the others, can count as this defect too, but the search often misses such forms. The values aren't compared with those of the two as separate defects, which may cost less.", "At a charge of +3 it has pushed one Ta so far that it may have taken that atom's site, and left that atom as the interstitial. The two may then cost less apart.", "Only the nearest neighbours are listed, so longer bonds may be left out.", "Every value leaves out spin–orbit coupling, which in r²SCAN narrows the host's gap by 0.03 eV (1%).", "The host was relaxed with its symmetry kept. On a coarser k-mesh that both codes took, VASP's gap with the supercell's PAW files differs from our DFT code's in HSE06 by −0.093 eV (−2.0%), and in DD-RSH-CAM by −0.162 eV (−2.9%). The conduction-band bottom is set by our DFT code's gap, so depths below it from VASP's cells would change by as much against VASP's own.", "DD-RSH-CAM's share of exact exchange comes from the electronic permittivity in r²SCAN, and wasn't made self-consistent. Fitted to the screening in the random-phase approximation on r²SCAN's bands, its inverse range is 1.43 Å⁻¹.", "The search can still miss a lower structure. In 91 settled defects of a random sample, twelve further random starting structures at each charge that they held lowered the least energy at some Fermi level by over 0.1 eV in 11, in r²SCAN's first supercell. The median of those falls was 0.4 eV (17% of the gap), and the largest 1.9 eV. Counting unstable charges too, 27 of 424 states fell by over 0.1 eV. This record's values include no such further random structures.", "At a charge of +5, the stage with random starts replaced the search's earlier state, for a gain of under 0.5 eV. That earlier state may not have gone on to any larger supercell or hybrid, where it could be the lower. ", "To scale any error here, 0.1 eV is 2.1% of this crystal's gap in HSE06. The tests and other runs of ours that the methods' notes cite mostly used earlier builds of the programs."], "on r²SCAN": ["Aligned by the mean electrostatic potential, HSE06's valence-band top lies 0.72 eV below r²SCAN's, and its conduction-band bottom 0.39 eV above r²SCAN's, whose gap is 3.63 eV with the supercell's settings. Unless it is said below, a deep level stays put while those edges move, so its depth changes by that edge's shift.", "With r²SCAN, VASP also relaxed the states that are stable or nearly so in a larger supercell, of 168 atoms whose images lie 12.8 Å apart, and corrected them likewise. That changed their energies by +0.24 eV at +5, +0.57 eV at +4, +0.38 eV at +3, +0.05 eV at +1, −0.04 eV at 0, −0.02 eV at −1 and +0.08 eV at −3. The results include those changes, while the structures and the relaxation that follows a capture are the first cell's. Any other charge takes the change of the nearest one that was repeated, or of that one's earlier structure where the larger cell chose another. Counting from the valence-band top, and with the structures that the larger cell chose, the first cell alone gave (+5/+3) at 2.90 eV; (+3/−1) unsettled at 4.13 eV; (−1/−3) at 4.49 eV. A still larger cell might move the formation energy by up to as much again, either way.", "The level (+5/+3) takes more than one electron at once (negative U), and there the charge +4 lies 0.94 eV higher. The level (+3/−1) is where those two charges cross, but the charge +2 may be stable between them, since its electron might trap itself in so polar a crystal, and no distortion that would trap it was calculated. Whatever that state's energy, the charges +3 and +1 cross 4.42 eV above the valence-band top and 0.32 eV below the conduction-band bottom. The charge of −1 may not be stable at all, since the state at a charge of +2 may lie lower. The level (−1/−3) takes more than one electron at once (negative U), and there the charge −2 lies 0.41 eV higher.", "At a charge of −3, it has 6 O at 2.39 to 2.82 Å and 4 Ta at 2.44 to 2.70 Å, and one O atom has moved 1.1 Å away from it. At a charge of −1, it has 2 O at 1.86 to 1.97 Å. At a charge of +3, it has 3 O at 1.53 to 1.64 Å, and one Ta atom has moved 2.0 Å away from it. At a charge of +5, it has 4 O at 1.54 to 1.60 Å.", "At a charge of +1 it or the atoms near it can rearrange, but the best such structure that was found misses being stable by 0.78 eV where it comes nearest: it has 2 O at 1.63 to 1.72 Å.", "From its element at 0 K, whatever else that would form, it costs 0.22 eV less.", "The following capture's numbers are only for information, and aren't settled, since a carrier has a wide orbital, which so small a cell confines. At a charge of −3 the defect can capture a hole from the valence-band top, which frees 4.13 eV. The atoms then move, by 9.1 amu^½ Å in mass-weighted distance. Any error in HSE06's gap passes into these energies. This capture is at the level (−2/−3), 4.13 eV above the valence-band top and 0.61 eV below the conduction-band bottom. That isn't among the levels above, since the state at a charge of −2 misses being stable by 0.41 eV where it comes nearest. In that state, with one unpaired electron, it has 2 O at 1.87 to 1.97 Å.", "That near the conduction-band bottom, and at so high a charge, (−1/−3) may not lie in the gap at all, given the error of the correction for the cell's size. At a charge of +5 the correction for the cell's size is 2.1 eV. It takes the charge as a point, and hasn't been tested here at so high a charge, so what rests on that state is less sure than usual.", "These further numbers aren't settled. By r²SCAN's own states, at +5, +4, +3, +1, 0, −1, −2 and −3, (+3/−1) lies 0.71 eV below the conduction-band bottom. With a calculated band mass of 1.9 free-electron masses, a hydrogen-like model would bind the electron at a charge of +2 by roughly 0.26 eV, though it doesn't hold for so tight an orbit.", "O₂ is taken as no richer than at 1000 K and 1 bar, and all else is at 0 K. With the Fermi level less than 2.75 eV above the valence-band top its energy is below zero, so it would form until it had pushed the Fermi level back.", "The size correction reaches 2.1 eV in the first supercell, so the energy at a charge of +5 is less sure. The level (−1/−3) lies inside r²SCAN's own conduction band, and would leave the gap if it moved with that edge to HSE06's. In such a compound of Ta, HSE06's gap may be too wide as well as too narrow, and the levels' depths err with it. The edges' error also passes into the formation energies of charged states, and of those with a shallow or localised carrier.", "The chemical potentials rest on energies at 0 K in r²SCAN, by our DFT code, of the elements, the host and any competing phases, each relaxed within its symmetry and searched for lower magnetic states in small cells. Those phases were picked from lists of known and predicted crystals by earlier calculations and learned potentials' estimates, so one may have been missed. Unmeasured cells that seem to be only the host with a little of the guest weren't counted.", "The potentials depend on a compound of which our lists have no measured structure. If it isn't really so stable, the defect would usually cost less."], "on HSE06": ["Our DFT code then relaxed the perfect cell and eleven of the defect's structures in HSE06, on the same lattice. The perfect cell's atoms moved by up to 0.04 Å, which gained 0.10 eV, and the defect's structures were given the same moves beforehand. The valence-band top and the gap of 4.75 eV are HSE06's by our DFT code for the crystal's own cell, whose atoms were relaxed likewise, but on a k-mesh and with its symmetry kept. That widened the gap by 0.01 eV.", "At each structure's end our DFT code searched for a lower electronic state, with the net spin free. The atoms were held in that search, so it can miss a state that is lower only once they have moved. For the states that count it found none more than 0.03 eV lower.", "Last, this hybrid relaxed the defect straight from each supplied structure. At +3 that gave the state that counts, whose gain on relaxing is from there. At +4 that gave no clearly lower state that is counted.", "With r²SCAN, VASP also relaxed the states that are stable or nearly so in a larger supercell, of 168 atoms whose images lie 12.8 Å apart, and corrected them likewise. That changed their energies by +0.24 eV at +5, +0.57 eV at +4, +0.38 eV at +3, +0.05 eV at +1, −0.04 eV at 0, −0.02 eV at −1 and +0.08 eV at −3. HSE06 wasn't run in that cell, and its energies at those charges are given the same changes. Any other charge takes the change of the nearest one that was repeated, or of that one's earlier structure where the larger cell chose another. But the hybrid's state takes +0.16 eV at +4 instead, which is r²SCAN's change for another of its structures or spins.", "As the Fermi level rises through the gap, the defect's charge seems to go from +5 to +3, then −1, then −3. (+5/+3) isn't settled, and came out 3.03 eV above the valence-band top and 1.72 eV below the conduction-band bottom. It takes more than one electron at once (negative U), and there the charge +4 lies 0.93 eV higher. (+3/−1) isn't settled, and came out 4.12 eV above the valence-band top and 0.63 eV below the conduction-band bottom. It takes more than one electron at once (negative U), and there the charge +2 lies 0.42 eV higher, +1 lies 0.81 eV higher and 0 lies 0.73 eV higher. (−1/−3) isn't settled: at a charge of −2, its hole might trap itself in so polar a crystal, and no distortion that would trap it was calculated. Whatever that state's energy, the charges −1 and −3 cross 4.69 eV above the valence-band top and 0.06 eV below the conduction-band bottom. The charge of −1 may not be stable at all, since the state at a charge of −2 may lie lower.", "Counting from the valence-band top, the study from r²SCAN's energies, in HSE06's gap of 4.74 eV on r²SCAN's structure, has (+5/+3) at 2.97 eV; (+3/−1) unsettled at 4.03 eV; (−1/−3) at 4.54 eV.", "At a charge of −3, it has 7 O at 2.41 to 2.90 Å and 4 Ta at 2.44 to 2.74 Å, and one O atom has moved 1.1 Å away from it. At a charge of −1, it has 2 O at 1.86 to 1.98 Å. At a charge of +3, it has 3 O at 1.53 to 1.64 Å, and one Ta atom has moved 2.0 Å away from it. At a charge of +5, it has 4 O at 1.54 to 1.58 Å.", "The defect's own relaxation in HSE06 gained 0.09 eV at +5, 0.08 eV at +4, 0.03 eV at +3, 0.04 eV at +2, 0.04 eV at +1, 0.03 eV at 0, 0.02 eV at −1 and 0.06 eV at −3.", "The following capture's numbers are only for information, and aren't settled, since one of its two states isn't counted as stable. At a charge of +2 the defect can capture a hole from the valence-band top, which frees 4.54 eV. Its luminescence isn't settled, since the larger supercell changed its two charges' energies unequally, and gave no relaxation energy that applies to it, so these numbers are only for information. The atoms then rearrange, by 32.7 amu^½ Å in mass-weighted distance, and give 1.47 eV to phonons, so the emission peaks at 3.07 eV. Of that relaxation, 0.47 eV is the correction for the cell's size, mostly for the ions' polarisation beyond it. The motion and its forces are only those within the cell. An atom moves by 1.5 Å or more, even to the nearest copy of the final structure. Any error in HSE06's gap passes into these energies. So this capture's relaxation may include a step from one well to another, which one pair of parabolas doesn't describe, and no phonon energy, Huang–Rhys factor, barrier or width is given. This capture is at the level (+3/+2), 4.54 eV above the valence-band top and 0.21 eV below the conduction-band bottom. That isn't among the levels above, since the state at a charge of +2 misses being stable by 0.42 eV where it comes nearest. In that state, with one unpaired electron and 58% of the atoms' spin on two Ta, it has 3 O at 1.53 to 1.62 Å, and one Ta atom has moved 1.8 Å away from it.", "At a charge of +5 the correction for the cell's size is 0.7 eV. It takes the charge as a point, and hasn't been tested here at so high a charge, so what rests on that state is less sure than usual.", "These further numbers aren't settled. A state at a charge of −2 isn't counted, since a carrier is held only weakly or loosely, and a distortion that wasn't calculated might trap it. If it is counted, then by HSE06's own states, at +5, +4, +3, +2, +1, 0, −1, −2 and −3, the metastable (−2/−3) lies 0.16 eV below the conduction-band bottom, and the uncounted state at a charge of −2 misses being stable by 0.11 eV. The energy of so spread an electron depends on the cell. At its one k-point, the perfect crystal's lowest empty level lies 0.13 eV above the conduction-band bottom, and the electron gains up to 0.16 eV by exchange with itself.", "In such a compound of Ta, HSE06's gap may be too wide as well as too narrow, and the levels' depths err with it."], "on DD-RSH-CAM": ["Our DFT code then relaxed the perfect cell and eleven of the defect's structures in DD-RSH-CAM, on the same lattice. The perfect cell's atoms moved by up to 0.07 Å, which gained 0.39 eV, and the defect's structures were given the same moves beforehand. The valence-band top and the gap of 5.64 eV are DD-RSH-CAM's by our DFT code for the crystal's own cell, whose atoms were relaxed likewise, but on a k-mesh and with its symmetry kept. That widened the gap by 0.02 eV. DD-RSH-CAM's share of exact exchange falls from 100% at short range to 19% at long range, which is the inverse of the crystal's electronic permittivity, and is half way between at 0.3 Å. Where a band edge is made of d levels whose shell isn't full, DD-RSH-CAM's gap can be far too wide: by 1 to 3 eV in the monoxides from MnO to NiO (Liu et al., 2020, J. Phys.: Condens. Matter 32, 015502). In our tests it is 0.7 eV too wide in TiO₂, whose shell is empty, and in LiCoO₂, whose cobalt has no moment, it is 6.5 eV where HSE06 gives 4.2.", "At each structure's end our DFT code searched for a lower electronic state, with the net spin free. The atoms were held in that search, so it can miss a state that is lower only once they have moved. For the states that count it found none more than 0.03 eV lower.", "Last, this hybrid relaxed the defect straight from each supplied structure. At +3 that gave the state that counts, whose gain on relaxing is from there. At +4 that gave no clearly lower state that is counted.", "With r²SCAN, VASP also relaxed the states that are stable or nearly so in a larger supercell, of 168 atoms whose images lie 12.8 Å apart, and corrected them likewise. That changed their energies by +0.24 eV at +5, +0.57 eV at +4, +0.38 eV at +3, +0.05 eV at +1, −0.04 eV at 0, −0.02 eV at −1 and +0.08 eV at −3. DD-RSH-CAM wasn't run in that cell, and its energies at those charges are given the same changes. Any other charge takes the change of the nearest one that was repeated, or of that one's earlier structure where the larger cell chose another. But the hybrid's state takes +0.16 eV at +4 instead, which is r²SCAN's change for another of its structures or spins.", "As the Fermi level rises through the gap, the defect's charge seems to go from +5 to +3, then −1, then −3. (+5/+3) isn't settled, and came out 3.70 eV above the valence-band top and 1.94 eV below the conduction-band bottom. It takes more than one electron at once (negative U), and there the charge +4 lies 0.91 eV higher. (+3/−1) isn't settled, and came out 4.80 eV above the valence-band top and 0.84 eV below the conduction-band bottom. It takes more than one electron at once (negative U), and there the charge +2 lies 0.26 eV higher, +1 lies 0.92 eV higher and 0 lies 0.81 eV higher. (−1/−3) isn't settled: at a charge of −2, its hole might trap itself in so polar a crystal, and no distortion that would trap it was calculated. Whatever that state's energy, the charges −1 and −3 cross 5.40 eV above the valence-band top and 0.24 eV below the conduction-band bottom. The charge of −1 may not be stable at all, since the state at a charge of −2 may lie lower.", "Counting from the valence-band top, the study from r²SCAN's energies, in HSE06's gap of 4.7 eV, has (+5/+3) at 2.97 eV; (+3/−1) unsettled at 4.03 eV; (−1/−3) at 4.54 eV. That puts (+5/+3) 1.77 eV and (−1/−3) 0.20 eV below HSE06's conduction-band bottom.", "At a charge of −3, it has 7 O at 2.40 to 2.90 Å and 4 Ta at 2.46 to 2.76 Å, and one O atom has moved 1.1 Å away from it. At a charge of −1, it has 2 O at 1.85 to 1.97 Å. At a charge of +3, it has 3 O at 1.52 to 1.63 Å, and one Ta atom has moved 2.0 Å away from it. At a charge of +5, it has 4 O at 1.53 to 1.57 Å.", "The defect's own relaxation in DD-RSH-CAM gained 0.36 eV at +5, 0.26 eV at +4, 0.09 eV at +3, 0.10 eV at +2, 0.12 eV at +1, 0.07 eV at 0, 0.07 eV at −1 and 0.13 eV at −3.", "The following capture's numbers are only for information, and aren't settled, since one of its two states isn't counted as stable. At a charge of +2 the defect can capture a hole from the valence-band top, which frees 5.07 eV. Its luminescence isn't settled, since the larger supercell changed its two charges' energies unequally, and gave no relaxation energy that applies to it, so these numbers are only for information. The atoms then rearrange, by 32.6 amu^½ Å in mass-weighted distance, and give 1.40 eV to phonons, so the emission peaks at 3.66 eV. Of that relaxation, 0.48 eV is the correction for the cell's size, mostly for the ions' polarisation beyond it. The motion and its forces are only those within the cell. An atom moves by 1.5 Å or more, even to the nearest copy of the final structure. Any error in DD-RSH-CAM's gap passes into these energies. So this capture's relaxation may include a step from one well to another, which one pair of parabolas doesn't describe, and no phonon energy, Huang–Rhys factor, barrier or width is given. This capture is at the level (+3/+2), 5.07 eV above the valence-band top and 0.58 eV below the conduction-band bottom. That isn't among the levels above, since the state at a charge of +2 misses being stable by 0.26 eV where it comes nearest. In that state, with one unpaired electron and 59% of the atoms' spin on two Ta, it has 3 O at 1.52 to 1.61 Å, and one Ta atom has moved 1.8 Å away from it.", "At a charge of +5 the correction for the cell's size is 0.7 eV. It takes the charge as a point, and hasn't been tested here at so high a charge, so what rests on that state is less sure than usual.", "These further numbers aren't settled. A state at a charge of −2 isn't counted, since a carrier is held only weakly or loosely, and a distortion that wasn't calculated might trap it. If it is counted, then by DD-RSH-CAM's own states, at +5, +4, +3, +2, +1, 0, −1, −2 and −3, the metastable (−2/−3) lies 0.27 eV below the conduction-band bottom, and the uncounted state at a charge of −2 misses being stable by 0.03 eV. The energy of so spread an electron depends on the cell. At its one k-point, the perfect crystal's lowest empty level lies 0.14 eV above the conduction-band bottom, and the electron gains up to 0.37 eV by exchange with itself."]}, "run_times": ["HSE06 single point, with a search for lower states, in our DFT code, 2 runs (70 to 71 atoms): 251 to 444 s each on 8 vCPUs (AMD EPYC, Intel Xeon).", "HSE06 relaxation, with a search for lower states, in our DFT code (70 atoms): 16 s on one H200.", "HSE06 band edges of the host in our DFT code (14 atoms): 24 s on 16 vCPUs (AMD EPYC).", "HSE06 relaxation of the host's own cell in our DFT code (14 atoms): 191 s on 8 vCPUs (Intel Xeon).", "HSE06 band edges of the host in our DFT code (14 atoms): 157 s on 8 vCPUs (Intel Xeon).", "HSE06 relaxation, with a search for lower states, in our DFT code, 9 runs (71 atoms): 556 to 2,400 s each on 8 vCPUs (AMD EPYC, Intel Xeon).", "DD-RSH-CAM single point, with a search for lower states, in our DFT code, 2 runs (70 to 71 atoms): 310 to 620 s each on 8 vCPUs (AMD EPYC).", "DD-RSH-CAM relaxation, with a search for lower states, in our DFT code, 10 runs (70 to 71 atoms): 625 to 4,891 s each on 8 vCPUs (AMD EPYC, Intel Xeon).", "DD-RSH-CAM band edges of the host in our DFT code (14 atoms): 86 s on 16 vCPUs (AMD EPYC).", "DD-RSH-CAM relaxation of the host's own cell in our DFT code (14 atoms): 487 s on 8 vCPUs (Intel Xeon).", "DD-RSH-CAM band edges of the host in our DFT code (14 atoms): 159 s on 8 vCPUs (AMD EPYC).", "HSE06 relaxation, with a search for lower states, in our DFT code, 3 runs (71 atoms): 22 to 33 s each on one H100.", "DD-RSH-CAM relaxation, with a search for lower states, in our DFT code, 3 runs (71 atoms): 34 to 51 s each on one H100.", "HSE06 single point of a reference in our DFT code (4 atoms): 20 s on 8 vCPUs (AMD EPYC).", "r²SCAN single point, with a search for lower states, in our DFT code, 5 runs (70 to 71 atoms): 41 to 166 s each on 8 vCPUs (AMD EPYC, AMD EPYC 9755, Intel Xeon).", "r²SCAN single point of a reference in our DFT code (4 atoms): 3 s on 8 vCPUs (AMD EPYC)."]}